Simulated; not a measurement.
{"formula": "Sc4AsSe4", "space_group": "I4/m", "property": "Bader charges", "method": {"name": "r²SCAN, with Bader's analysis of the density", "program": "our DFT code", "known_error": "In our tests on over 100 crystals, our DFT code's and VASP's mean charges of an element differed by 0.01 e in the median, and by about 0.3 e at most, in perchlorates, where our DFT code's match a calculation with all the electrons."}, "notes": ["A Bader charge is not an oxidation state: in a salt it's usually smaller, and in an alloy it also counts how the atoms share the space.", "Our own script averages the atoms' charges, and gives any maximum of the density on a bond between two like atoms of a non-metal or metalloid to those atoms.", "Electrons between the atoms, as in an electride, count as an atom's unless the density has a maximum there."], "structure": {"cell": {"a": 8.592, "c": 5.477}, "sites": [["Sc", "8h", 0.0975, 0.2881, 0], ["As", "2a", 0, 0, 0], ["Se", "8h", 0.1968, 0.5989, 0]], "relaxed_in": "r²SCAN", "starting_structure": "a calculated one from the Alexandria database"}, "values": {"mean_charges_e": {"Sc": 1.71, "As": -1.48, "Se": -1.34}, "mean_basin_volumes_Å3": {"Sc": 11.1, "As": 33.9, "Se": 31.0}}, "ground_state": {"method": "r²SCAN", "program": "our DFT code", "energy_above_hull_meV_per_atom": 78, "magnetic_order": "none"}, "run_times": {"this_property": ["Our DFT code, r²SCAN single point with Bader charges (9 atoms, 500 k-points): 28 s on 4 vCPUs (AMD EPYC)."]}}